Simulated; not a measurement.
{"material": "amorphous Si₅₈C₁₉H₁₆O₇ at 2.292 g/cm³", "nominal_atomic_percent": {"C": 19.0, "H": 16.0, "O": 7.0, "Si": 58.0}, "how_its_cells_were_made": "Learned potentials (NEPs) cooled 6 melts of about 113 atoms (starting temperature 2900 to 3400 K) at 6.5 to 28 K/ps, at the stated density. Of several coolings of each, the amorphous one of lowest energy was annealed by the learned potential PET-MAD. The amorphous ones were 5 from the NEP fitted to PBEsol. VASP, in r²SCAN+rVV10 without spin, then relaxed each glass's atoms at 0 K. Springs hindered gas molecules from forming while it was hot, and O from bonding to C or H. The density is an input. So fast a quench leaves far more dangling bonds than a real film has, and the composition may really crystallise or unmix.", "remarks": ["Some of these results are doubtful; see the notes after them."], "cell": "Number 3 of 5. One cell's values scatter about the glass's.", "atoms_in_the_cell": {"C": 22, "H": 18, "O": 8, "Si": 66}, "structure": {"method": "A learned potential's quench, last relaxed in r²SCAN+rVV10 by our DFT code.", "cubic_cell_side_angstrom": 11.793, "positions_angstrom": {"C": [[8.48, 10.91, 6.58], [11.24, 9.58, 7.16], [7.96, 2.21, 6.72], [8.15, 10.57, 0.84], [3.0, 2.47, 2.6], [0.82, 10.95, 9.71], [11.0, 11.54, 0.33], [0.23, 2.56, 1.4], [10.77, 0.7, 7.8], [0.41, 0.53, 3.24], [1.38, 5.33, 2.15], [2.13, 0.6, 0.38], [6.05, 0.64, 4.82], [10.3, 3.77, 8.08], [9.49, 10.43, 9.75], [10.11, 4.26, 3.16], [0.95, 3.33, 4.41], [0.33, 2.12, 10.11], [10.11, 1.97, 5.17], [2.69, 3.57, 11.58], [9.21, 1.39, 2.14], [8.55, 8.39, 7.77]], "H": [[6.04, 7.71, 5.42], [6.43, 9.73, 5.11], [9.29, 1.94, 9.69], [3.49, 4.29, 4.47], [4.5, 7.0, 1.77], [0.05, 7.14, 0.4], [4.75, 5.33, 11.32], [6.49, 2.79, 9.16], [2.92, 2.67, 8.8], [3.45, 4.66, 6.52], [6.98, 7.29, 2.98], [5.8, 4.65, 8.39], [7.39, 5.26, 4.19], [6.97, 2.29, 0.95], [7.23, 0.61, 8.74], [6.76, 6.57, 0.48], [2.36, 10.43, 3.53], [3.89, 11.42, 6.28]], "O": [[7.72, 2.79, 3.87], [5.27, 1.49, 7.35], [8.31, 10.96, 3.84], [0.19, 4.8, 11.36], [5.83, 3.58, 5.3], [8.51, 1.06, 11.23], [3.4, 1.9, 5.41], [2.38, 6.33, 11.55]], "Si": [[9.26, 11.4, 11.37], [9.43, 3.45, 6.41], [9.17, 5.25, 1.81], [0.4, 4.7, 5.59], [8.11, 10.16, 8.45], [4.67, 10.08, 1.86], [0.12, 1.7, 4.78], [11.69, 8.66, 2.81], [0.59, 0.45, 11.01], [0.7, 0.84, 6.94], [11.02, 10.82, 8.66], [3.36, 5.2, 10.8], [8.02, 11.66, 2.36], [1.79, 8.03, 9.01], [4.7, 2.05, 1.86], [5.27, 4.3, 2.05], [6.74, 1.83, 8.06], [5.75, 0.29, 2.92], [1.65, 7.04, 3.17], [4.21, 0.09, 10.07], [10.56, 2.15, 8.99], [6.91, 7.52, 7.68], [3.15, 10.79, 0.12], [4.92, 8.5, 8.43], [3.54, 6.58, 8.82], [5.96, 10.27, 9.68], [7.26, 10.96, 5.16], [0.94, 10.31, 6.21], [8.87, 4.37, 11.45], [5.95, 4.87, 4.23], [9.87, 7.8, 4.33], [1.45, 2.54, 8.59], [1.34, 6.79, 5.59], [9.21, 4.96, 9.1], [6.89, 2.31, 5.19], [3.39, 6.16, 6.52], [9.8, 7.27, 8.73], [9.31, 2.58, 3.57], [7.0, 5.12, 0.76], [4.59, 0.9, 5.96], [1.61, 1.41, 2.0], [4.91, 6.89, 4.86], [9.85, 8.73, 10.65], [2.79, 2.99, 4.33], [10.97, 0.96, 1.78], [8.41, 2.21, 0.6], [11.42, 9.6, 0.5], [9.53, 9.27, 6.37], [2.92, 4.15, 1.66], [0.78, 3.26, 11.51], [0.02, 7.76, 7.55], [3.54, 1.82, 11.6], [7.05, 5.45, 8.39], [9.35, 0.83, 6.52], [8.42, 7.36, 2.54], [3.95, 7.87, 2.86], [2.32, 11.41, 8.66], [0.89, 10.57, 3.83], [10.05, 5.25, 4.83], [1.46, 9.5, 10.8], [0.17, 3.93, 2.75], [8.29, 8.67, 0.63], [0.94, 5.97, 0.45], [2.86, 9.47, 7.49], [6.42, 9.84, 0.21], [0.31, 4.45, 7.88]]}}, "density": {"method": "It's an input.", "g_per_cm3": 2.29}, "pressure": {"method": "The static pressure at that density, in r²SCAN+rVV10 by our DFT code.", "known_error": "It was within 1.5 GPa of VASP's in 19 films. It depends on the quench, and isn't a prediction of a deposited film's stress.", "gpa": -3.0}, "thermal_conductivity": {"method": "Calculated by the harmonic theory of Allen and Feldman, in r²SCAN+rVV10 without spin, by our plane-wave PAW DFT code. That relaxed the cell's atoms again at its volume, to 0.003 eV/Å, and found its force constants by perturbation theory, at 500 eV and the k-point (¼, ¼, ¼). They were interpolated to 4×4×4 wavevectors, with the long-ranged forces of the Born charges. A mode's diffusivity sums its couplings to the others by the heat flux, and we gave that sum's delta function a Gaussian's standard deviation of 1.3 meV, which is four spacings of the lower half of the modes. The modes have Bose–Einstein statistics, and the structure is frozen at every temperature. Anharmonicity, the long free paths of sound waves, any electrons' heat and a film's interfaces are left out.", "known_error": "It failed its check, and can read far too low. For 17 films of silicon nitride, silicon and carbon at room temperature, it gave a median 0.7 of the measured value, and 0.4 to 1.0 for eight in ten. It told them apart no better than one constant does. Hydrogenated silicon came out at a third of the measured value, and a bulk diamond-like carbon at under a tenth. Three carbon films read 0.8 to 1.5 at room temperature, and 0.4 to 0.9 at 100 K.", "cautions": ["Some of these results are doubtful; see the notes after them."], "at_300_k_w_per_m_k": 0.628, "along_x_y_and_z_at_300_k_w_per_m_k": [0.617, 0.559, 0.709], "by_temperature_w_per_m_k": {"100 K": 0.323, "150 K": 0.452, "200 K": 0.535, "250 K": 0.59, "300 K": 0.628, "400 K": 0.674, "500 K": 0.7, "600 K": 0.715}, "notes_on_the_results": {"cautions": ["In this cell, halving or doubling the Gaussian changes the value at 100 K by 14%."]}}, "dielectric_response": {"method": "Perturbation theory in r²SCAN+rVV10 by our DFT code, on a shifted 2×2×2 mesh, with the ions' part from the harmonic modes at Γ. One soft mode can dominate that part in a cell.", "known_error": "These weren't checked against measurements, and defect levels in a quenched cell's gap can inflate them. In 16 cells the electronic constant was a median 7% above that of a method in VASP, and the static one 11%.", "electronic_dielectric_constant": 9.8, "static_dielectric_constant": 12.7, "mean_born_charges_e": {"C": -2.82, "H": -0.59, "O": -2.42, "Si": 1.4}}, "notes_on_the_results": {"remarks": ["1 of the 6 melts ended with crystallites or stacked layers, and is left out."]}, "run_times": ["r²SCAN+rVV10 relaxation, perturbation theory with a field and Allen–Feldman sums in our DFT code (114 atoms): 996 s on 16 vCPUs (AMD EPYC)."]}